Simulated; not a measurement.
{"formula": "LaMg7Ag5", "space_group": "Imm2", "property": "plasma frequency and Fermi velocity", "method": {"name": "r²SCAN", "program": "The DFT code and BoltzTraP2 26.3.1", "known_error": "In our tests on 28 metals, its plasma frequencies missed the measured ones by 13% in the median and were mostly too high, most of all in the magnets Fe and FeSn, at 1.7 and 2.6 times the measured."}, "notes": ["BoltzTraP2 interpolated the bands from 13891 irreducible k-points. The sums over the Fermi surface are at 300 K, without spin–orbit coupling. The plasma frequency is Drude's, unscreened. All electrons are taken to have one mean free path λ, which isn't calculated. Correlations that make electrons heavier are left out."], "values": {"plasma_frequency_eV": 3.75, "rms_fermi_velocity_1e5_m_per_s": 4.58, "resistivity_times_mean_free_path_1e-16_ohm_m2": 17.6, "lowest_plasma_frequency_eV": 3.59, "highest_plasma_frequency_eV": 4.02, "resistivity_times_mean_free_path_along_best_axis_1e-16_ohm_m2": 15.8, "resistivity_times_mean_free_path_along_worst_axis_1e-16_ohm_m2": 18.9}, "structure": {"cell": {"a": 5.593, "b": 9.911, "c": 9.746}, "sites": [["La", "2a", 0, 0, 0], ["Mg", "2a", 0, 0, 0.3391], ["Mg", "2a", 0, 0, 0.6473], ["Mg", "2b", 0, 0.5, 0.2706], ["Mg", "4d", 0, 0.2908, 0.4974], ["Mg", "4d", 0, 0.3478, 0.982], ["Ag", "2b", 0, 0.5, 0.7101], ["Ag", "8e", 0.2486, 0.2542, 0.2425]], "relaxed_in": "r²SCAN", "starting_structure": "a calculated one from the Alexandria database"}, "ground_state": {"method": "r²SCAN", "program": "dft", "energy_above_hull_meV_per_atom": 28, "magnetic_order": "none"}, "notes_on_the_results": {"notes": ["The plasma frequency is 4.02 eV along a, 3.61 along c and 3.59 along b, with a root mean square of 3.75. On their own k-mesh, these sums have 0.53 states per eV and atom at the Fermi level.", "The resistivity times λ is 15.8 × 10⁻¹⁶ Ω m² along a, 18.5 along c and 18.9 along b, with a harmonic mean of 17.6."]}, "run_times": {"this_property": ["r²SCAN single point with band energies, 34 runs (13 atoms, 160 k-points): from 14 s (bands at 59 k-points) to 87 s (bands at 992 k-points) on 16 vCPUs, summing to 35 min.", "BoltzTraP2, band interpolation and Boltzmann transport, 5 runs (13 atoms, 9 bands): from 4 s (59 irreducible k-points) to 38 s (2,272 irreducible k-points) on 4 vCPUs (AMD EPYC), summing to 66 s.", "BoltzTraP2, band interpolation and Boltzmann transport, 2 runs (13 atoms, 9 bands): 2.3 min (6,436 irreducible k-points) and 20 min (13,891 irreducible k-points) on 32 vCPUs.", "Together these used 21 vCPU-hours."]}}